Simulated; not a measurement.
{"formula": "Sr2AuZn4Al3", "space_group": "P-4m2", "property": "Mössbauer parameters", "of": {"nucleus": "197Au"}, "method": {"name": "r²SCAN", "program": "dft", "known_error": "Those of linear gold(I) were 11 to 38% too small, and those of square-planar gold(III) up to 1.9 mm/s off, most of all where the measured one is near zero."}, "notes": ["Spin–orbit coupling is left out, which can move the gradients at and beside Au. In our tests it moved some heavy elements' by next to nothing, and Bi's in Bi₂Se₃ by over half.", "The line was fitted to shifts from −1.47 to +2.45 mm/s, so one outside that range may be further off."], "structure": {"cell": {"a": 4.408, "c": 10.722}, "sites": [["Sr", "2g", 0, 0.5, 0.2502], ["Au", "1a", 0, 0, 0], ["Zn", "1c", 0.5, 0.5, 0.5], ["Zn", "1d", 0, 0, 0.5], ["Zn", "2g", 0, 0.5, 0.8677], ["Al", "1b", 0.5, 0.5, 0], ["Al", "2g", 0, 0.5, 0.6273]], "relaxed_in": "r²SCAN", "starting_structure": "a calculated one from the Alexandria database"}, "values": {"sites": {"Au": {"isomer_shift_mm_per_s": null, "quadrupole_splitting_mm_per_s": 1.41, "Vzz_1e21_V_per_m2": 13.3, "asymmetry": 0, "Vzz_axis": "along c"}}}, "ground_state": {"method": "r²SCAN", "program": "dft", "energy_above_hull_meV_per_atom": 83, "magnetic_order": "none"}, "notes_on_the_results": {"notes": ["The parameters are for atoms at rest. Velocities are for the γ ray of 77.3 keV. The splitting has the sign of eQVzz, for the ground level's tabulated quadrupole moment Q of +547 mb (Stone, IAEA, INDC(NDS)-0833, 2021).", "At Au the isomer shift comes out as +3.68 mm/s.", "By Löwdin's projections in the DFT code, Au's d orbitals hold 9.69 electrons, and dxy + dx²−y² − (dxz + dyz)/2 − dz² is −0.02, with z along the axis of Vzz. These counts move charge from anions to cations, so they compare only between sites with like neighbours, and to about 0.03 electron. A positive imbalance makes Vzz more positive, but uneven p orbitals, which aren't counted, often outweigh it.", "The isomer shift is against a source in Pt, from the density at the nucleus by a straight line that is fitted to the measured shifts of 12 sites. It misses those by nearly a fifth of their range, so the shift isn't given as a value."]}, "run_times": {"this_property": ["r²SCAN single point with electric field gradients (10 atoms, 1,960 k-points): 2.9 min on 4 vCPUs (Intel Xeon).", "r²SCAN single point with electric field gradients on a coarser k-mesh as a check (10 atoms, 968 k-points): 81 s on 4 vCPUs (Intel Xeon).", "r²SCAN single point (10 atoms, 432 k-points): 27 s on 4 vCPUs (AMD EPYC).", "Together these used 19 vCPU-minutes."]}}